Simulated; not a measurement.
{"formula": "Ti4Mo3Rh", "space_group": "Pmmm", "property": "orbital make-up of the electronic states", "method": {"name": "r²SCAN, with Löwdin's projections of the states", "program": "our DFT code", "known_error": "In our tests on 61 crystals, our DFT code and VASP agreed within 0.05 eV on a centre and 1 point on a share nine times in ten, but another choice of orbitals often changes a share by 10 to 60% of itself, and typically moves a centre by 0.1 eV, or by 0.3 for an early metal's d and 0.7 for a metal's p."}, "notes": ["Our DFT code projects the states on free atoms' orbitals, made orthogonal by Löwdin's method, and our own script averages over energy, so counts and shares are approximate.", "A shell's centre is the mean energy of the middle 80% of its filled states, over all its element's atoms, and its marks are the means around their 10% and 90% points. Its count includes its share of the bonds, so a formally empty shell has one too.", "Energies are from the Fermi level, and states are counted down to −12 eV, or −17 for Ti 3d and Mo 4d. A shell may have gaps between its marks, so its centre is a mean and needn't be a level. Weight in a distant band can pull a mark far out, and the centre too.", "Densities of states are of both spins, and are converged to about 5%, except beside narrow peaks and in dips. Those at the Fermi level are averaged over about 0.1 eV, so beside a steep edge they take in its tail.", "The rest of the states lies in shells that aren't named, such as most elements' outer s, or in no orbital, as between the atoms. Most metals' empty p shells aren't projected on, so their neighbours' counts and shares take in part of that weight."], "structure": {"cell": {"a": 3.102, "b": 4.479, "c": 8.857}, "sites": [["Ti", "1a", 0, 0, 0], ["Ti", "1c", 0, 0, 0.5], ["Ti", "2r", 0, 0.5, 0.2533], ["Mo", "1f", 0.5, 0.5, 0], ["Mo", "2s", 0.5, 0, 0.2513], ["Rh", "1h", 0.5, 0.5, 0.5]], "relaxed_in": "r²SCAN", "starting_structure": "a calculated one from the Alexandria database"}, "values": {"filled_shells": {"Ti 3d": {"electrons_per_atom": 2.8, "centre_eV": -1.62, "lower_mark_eV": -3.6, "upper_mark_eV": -0.2}, "Mo 4d": {"electrons_per_atom": 5.5, "centre_eV": -1.72, "lower_mark_eV": -3.4, "upper_mark_eV": -0.4}, "Rh 4d": {"electrons_per_atom": 8.3, "centre_eV": -3.16, "lower_mark_eV": -4.2, "upper_mark_eV": -1.6}}, "states_at_the_fermi_level_per_eV_per_atom": 1.16, "mean_states_per_eV_per_atom_in_ranges_from_the_fermi_level": {"−1.5 to 0 eV": 1.29, "−0.3 to 0 eV": 1.41, "0 to 0.3 eV": 0.9, "0 to 1.5 eV": 0.73}, "shares_at_the_fermi_level_percent": {"Ti 3d": 42, "Mo 4d": 38, "Rh 4d": 3, "the rest": 16}, "states_at_the_fermi_level_per_eV_per_atom_of_its_element": {"Ti 3d": 0.98, "Mo 4d": 1.19, "Rh 4d": 0.25}}, "ground_state": {"method": "r²SCAN", "program": "our DFT code", "energy_above_hull_meV_per_atom": 65, "magnetic_order": "none"}, "notes_on_the_results": {"notes": ["Within 1.5 eV of the Fermi level the density of states, per eV and atom and averaged over about 0.1 eV, is highest (1.47) at −0.25 eV. Within 1.5 eV of the Fermi level it is lowest (0.43) at +1.00 eV."]}, "run_times": {"this_property": ["Our DFT code, r²SCAN single point with density of states (8 atoms, 352 k-points, 2,520-point k-mesh for the density of states): 21 s on 16 vCPUs (AMD EPYC)."]}}